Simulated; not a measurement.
{"formula": "VZnGa2", "space_group": "I-4m2", "property": "magnetic moments under pressure", "method": {"name": "r²SCAN, from cells of slightly less and more volume with the shape and atoms relaxed, at 0 K", "program": "dft", "known_error": "In our tests of r²SCAN on three strongly magnetic metals, the net moment's fall with pressure was within 12% of the measured one in two of them, but three times too small in YFe₂, and in 29 crystals whose d ln m/d ln V was 1 or more, another meta-GGA found no magnetic order in half, and typically differed by a factor of two in the rest."}, "notes": ["The remaining notes are on the crystal's structure and ground state.", "r²SCAN can give a metal moments that are too large, or that the real one lacks, and can choose the wrong order."], "structure": {"cell": {"a": 3.677, "c": 8.52}, "sites": [["V", "2a", 0, 0, 0], ["Zn", "2c", 0, 0.5, 0.25], ["Ga", "2b", 0, 0, 0.5], ["Ga", "2d", 0, 0.5, 0.75]], "relaxed_in": "r²SCAN", "starting_structure": "a calculated one from the Alexandria database"}, "values": {"log_moment_slope_with_log_volume": 1.07, "hydrostatic_bulk_modulus_GPa": 120}, "ground_state": {"method": "r²SCAN", "program": "dft", "energy_above_hull_meV_per_atom": 87, "magnetic_order": "ferromagnetic"}, "notes_on_the_results": {"notes": ["With 2% less and more volume (steps of 0.02 in ln V), and the shape and atoms relaxed, in the same magnetic order, the pressure changes by +2.52 and −2.29 GPa, which is a bulk modulus of 120 GPa. Each 1% of volume changes a by 0.30% and c by 0.39%.", "The integral of the spin density's size, which is 0.36 μB per atom, changes by −2.10% when squeezed and by +2.18% when stretched, so d ln m/d ln V is 1.07. The net moment changes by −0.002 and +0.002 μB per formula unit."]}, "run_times": {"this_property": ["r²SCAN relaxation in a fixed cell, 5 runs (4 atoms, 3,888 k-points, spin-polarised, 1 step): 10 to 24 s each on 16 vCPUs, summing to 73 s."]}}